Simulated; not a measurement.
{"formula": "Ti6Mn5Ga", "space_group": "Immm", "property": "plasma frequency and Fermi velocity", "method": {"name": "r²SCAN", "program": "The DFT code and BoltzTraP2 26.3.1", "known_error": "In our tests on 28 metals, its plasma frequencies missed the measured ones by 13% in the median and were mostly too high, most of all in the magnets Fe and FeSn, at 1.7 and 2.6 times the measured."}, "notes": ["BoltzTraP2 interpolated the bands from 1331 irreducible k-points. The sums over the Fermi surface are at 300 K, without spin–orbit coupling. The plasma frequency is Drude's, unscreened. All electrons are taken to have one mean free path λ, which isn't calculated. Correlations that make electrons heavier are left out.", "These are the figures of the magnetic order that is given, and can change much with that order.", "The remaining notes are on the crystal's structure and ground state.", "r²SCAN can give a metal moments that are too large, or that the real one lacks, and can choose the wrong order."], "structure": {"cell": {"a": 4.374, "b": 6.143, "c": 13.014}, "sites": [["Ti", "4g", 0, 0.2406, 0], ["Ti", "8l", 0, 0.2553, 0.3293], ["Mn", "2b", 0, 0.5, 0.5], ["Mn", "4i", 0, 0, 0.166], ["Mn", "4j", 0.5, 0, 0.3324], ["Ga", "2c", 0.5, 0.5, 0]], "relaxed_in": "r²SCAN", "starting_structure": "a calculated one from the Alexandria database"}, "values": {"plasma_frequency_eV": 3.38, "rms_fermi_velocity_1e5_m_per_s": 2.69, "resistivity_times_mean_free_path_1e-16_ohm_m2": 13.3, "lowest_plasma_frequency_eV": 3.08, "highest_plasma_frequency_eV": 3.79, "resistivity_times_mean_free_path_along_best_axis_1e-16_ohm_m2": 10.3, "resistivity_times_mean_free_path_along_worst_axis_1e-16_ohm_m2": 16.2, "spin_polarisation_of_current_percent": 21}, "ground_state": {"method": "r²SCAN", "program": "dft", "energy_above_hull_meV_per_atom": 26, "magnetic_order": "ferrimagnetic"}, "notes_on_the_results": {"notes": ["The plasma frequency is 3.79 eV along b, 3.22 along c and 3.08 along a, with a root mean square of 3.38.", "The resistivity times λ is 10.3 × 10⁻¹⁶ Ω m² along b, 15.2 along c and 16.2 along a, with a harmonic mean of 13.3.", "The mean plasma frequency is 2.63 eV for the majority spin and 2.13 eV for the minority spin, which add in squares. In these sums the two spins have 0.23 and 0.65 states per eV and atom, with root-mean-square velocities of 4.10 and 1.97 × 10⁵ m/s. With one relaxation time, the current's spin polarisation is 21%, in favour of the majority spin."]}, "run_times": {"this_property": ["r²SCAN single point with band energies, 9 runs (12 atoms, 480 k-points, spin-polarised): from 26 s (bands at 77 k-points) to 47 s (bands at 320 k-points) on 16 vCPUs (AMD EPYC), summing to 5.7 min.", "BoltzTraP2, band interpolation and Boltzmann transport, 4 runs (12 atoms, 22 bands): from 6 s (77 irreducible k-points) to 17 s (1,331 irreducible k-points) on 4 vCPUs (AMD EPYC), summing to 38 s.", "Together these used 94 vCPU-minutes."]}}